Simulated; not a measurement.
{"formula": "TiC", "space_group": "Fm-3m", "property": "dilute substitutional solute", "of": {"solute": "F", "on_the_site_of": "C"}, "method": {"name": "r²SCAN supercell, relaxed in a fixed cell and corrected for its strain", "program": "dft", "known_error": "In pure non-magnetic metals, plain r²SCAN missed 22 measured heats of solution by 0.13 eV on average and up to 0.5, 32 changes of volume by 0.6 Å³ and up to 3.8, with transition metals' the worst, and 18 bindings with a vacancy by 0.07 eV and up to 0.2, and all three heats at saturation were 0.3 to 0.7 eV too high; no compound was checked."}, "notes": ["One atom of F took the place of one of C in a supercell of 72 atoms that repeats every 9.7 Å, and the atoms were relaxed in the fixed cell.", "No site between the atoms was calculated. Each relaxation kept its starting symmetry, so a lower form with less would have been missed. Zero-point motion and the entropy of vibrations are left out."], "values": {"replaces": "C", "heat_of_solution_from_its_element_eV": -4.87, "chemical_potential_of_the_replaced_atom_for_that_heat_from_its_element_eV": -0.93, "heat_of_solution_at_saturation_eV": -0.26, "change_of_volume_Å3_per_solute_atom": 2.8, "strongest_binding_with_a_neighbouring_vacancy_that_is_not_rare_at_that_chemical_potential_eV": -0.23, "that_vacancy_is_of": "C"}, "structure": {"cell": {"a": 4.328}, "sites": [["Ti", "4a", 0, 0, 0], ["C", "4b", 0.5, 0.5, 0.5]], "relaxed_in": "r²SCAN", "starting_structure": "a measured one from the Crystallography Open Database"}, "ground_state": {"method": "r²SCAN", "program": "dft", "energy_above_hull_meV_per_atom": 0, "magnetic_order": "none"}, "notes_on_the_results": {"notes": ["Its heat of solution on C is −4.87 eV, counted from F₂ molecules, so dissolving it gives off heat. That is for the growth of the host that favours the solute most, with a chemical potential, counted from the element at 0 K, of −0.93 eV for C, in equilibrium with solid Ti₆C₅ from Alexandria. At saturation the heat on C is −0.26 eV, with chemical potentials, counted from the elements at 0 K, of −4.61 eV for F and −0.93 eV for C, in equilibrium with solid Ti₆C₅ from Alexandria and solid Ti₃C₂F₂ from our own calculations. That heat depends on how stable solid Ti₆C₅ and solid Ti₃C₂F₂ really are, for which only a predicted structure was used. With little or no cost even then, it may dissolve far beyond the dilute limit, or form a compound that isn't listed. The other elements' sites weren't calculated, and may be cheaper.", "Relaxing moves the nearest atoms: 6 Ti by 0.13 Å outwards on average. By the cell's stress and the host's bulk modulus, each atom of F would swell the crystal by 2.8 Å³, or 28% of a mean atom's volume. No moment was put on the solute.", "Its binding energy with a vacancy of C at 3.06 Å is −0.23 eV, so they repel. There the F, which is on C, moves 0.02 Å towards the empty site. With other neighbours it is 2.15 eV for Ti at 2.16 Å. Each is counted from the solute and the vacancy in cells of their own, with every cell corrected for its strain. A lone vacancy takes −0.22 eV on C and 8.36 eV on Ti, in the growth for which the heat of solution is given. A kind that takes over 0.3 eV more than the cheapest is rare, and its binding doesn't count."]}, "run_times": {"this_property": ["Choice of a supercell: 4 s on 16 vCPUs (Intel Xeon).", "r²SCAN single point, 3 runs (2 atoms, 7,776 k-points): 40 to 48 s each on 4 vCPUs, summing to 2.3 min.", "r²SCAN single point, 10 runs: from 24 s (72 atoms, 3×3×3 k-mesh, spin-polarised) to 5.2 min (71 atoms, 6×6×6 k-mesh) on 16 vCPUs (AMD EPYC), summing to 18 min.", "r²SCAN relaxation in a fixed cell, 10 runs (3×3×3 k-mesh): from 17 s (72 atoms, 4 steps) to 79 s (71 atoms, 5 steps) on 16 vCPUs (AMD EPYC), summing to 6.7 min.", "Together these used 6.8 vCPU-hours.", "Its runs, timed or not, include those on the perfect crystal, but not any shared ones behind its elements' energies and its competing phases."]}}